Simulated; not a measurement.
{"material": "amorphous Lu₀.₉Al₀.₁O₁.₅ on monolayer MoS₂", "family": "amorphous insulators on monolayer channels", "design": {"channel": "MoS2", "host": "Lu", "guest": "Al", "share": 0.1, "nitrogen": 0}, "what": "one periodic stack of amorphous Lu₀.₉Al₀.₁O₁.₅ and monolayer MoS₂, with two interfaces", "formula": "Al4Lu40Mo12H8O70S24", "method": "A stack is periodic, with one perfect trigonal prismatic sheet of 12 formula units between the two faces of a film of the insulator. The film was melted and quenched alone by the learned potential PET-MAD, with every mass set to 25 u, and four hydrogens on each face, which extra anions balance (two H₂O in an oxide). Restraints kept it within 21 Å, the anions apart, and each hydrogen on an anion near its face. That potential, with D3's dispersion, laid the sheet on the film and set the stack's height. Then r²SCAN+rVV10 relaxed its atoms for up to about eight steps at Γ, and r²SCAN at one other k-point lined up the sheet and the film's middle by the potentials at their atoms. The insulator's edges are medians over 6 cells of the glass alone, which PET-MAD quenched and r²SCAN relaxed. They are from PBE0 with 1/ε∞ of exact exchange, in one snapshot of PET-MAD's zero-point and 300 K vibrations. The sheet is cut from the 2H crystal, as r²SCAN+rVV10 relaxes that. Its edges are the free sheet's in HSE06, each moved as spin–orbit coupling moves r²SCAN's. The code is our DFT code, but for the crystal, the spin–orbit shifts and the glass's ε∞, which are VASP's.", "check_against_measurements": {"summary": "This method failed its check, against 20 barriers for holes by photoemission on MoS₂ and WS₂ of one or more layers. A change of insulator was 1.31 eV off (root mean square), where 0.5 was allowed and predicting no change gives 1.28. The values were 1.0 eV off, and the worst, one each of TiO₂ and ZnO, 2.5 eV. Three changes of channel on silica were 0.95 eV off, against 0.57. Six conduction edges by internal photoemission were from 0.4 eV too low to 1.4 eV too high. These figures are from before hydrogen was tethered to the anions in the melt. The channel's gap, which the barrier for electrons subtracts, is unchecked, as are the density, the permittivity and the bonds.", "properties": {}}, "caveats": ["The barriers rest on the dipoles of the film's faces, which the potential and the assumed amount of hydrogen set, and the standard errors leave that out. The potential feels no long-range field, and nothing keeps a film unpolarised. So a stack's barriers are for the film's middle, between faces whose own can differ by 2 eV. An insulator that is grown on a sheet may meet it quite differently, and its screening of the sheet's gap isn't included.", "A stack has a gap if r²SCAN gives it over 0.3 eV at its one k-point. The others are averaged in, and the mean is unsound if they are the majority.", "By our own rule, a cell is partly crystallised if its cations' strongest Bragg peak is over half a perfect crystal's. Glassy ones have 0.15 to 0.4 of it, and some lie between.", "The hybrid's gaps of these glasses can miss those of real films by about 2 eV either way. Silica's is 9.9 eV against a measured 8.9 (Afanas'ev and Stesmans, 2000).", "The quick quench leaves defects in some films, such as molecules of water, or silicon with under four anions."], "this_stack": {"electron_barrier_ev": 3.162, "hole_barrier_ev": 0.473, "r2scan_gap_at_one_k_point_ev": 1.274}, "mean_of_all_stacks": {"electron_barrier_ev": 3.189, "hole_barrier_ev": 0.446, "percent_with_a_gap": 100.0}, "partly_crystallised": false, "strongest_bragg_peak_of_the_cations": 0.332, "closest_pair_across_without_hydrogen": {"atoms": "S–O", "angstrom": 2.8}, "hydrogens_on_no_anion": 0, "oxygens_with_two_or_more_hydrogens": 0, "quench_ps": 14.7, "structure_from_learned_potential": {"lattice_angstrom": [[11.0, 0.0, 0.0], [-5.5, 9.526, 0.0], [0.0, 0.0, 23.158]], "sites_fractional": [["Mo", 0.1731, 0.6882, 0.0665], ["S", 0.837, 0.3514, 0.0], ["S", 0.8378, 0.3527, 0.134], ["Mo", 0.3397, 0.0198, 0.0686], ["S", 0.0052, 0.6879, 0.9998], ["S", 0.0055, 0.686, 0.134], ["Mo", 0.1738, 0.1874, 0.0687], ["S", 0.838, 0.8526, 0.0019], ["S", 0.8378, 0.8519, 0.1366], ["Mo", 0.3393, 0.5201, 0.0678], ["S", 0.005, 0.185, 0.0016], ["S", 0.006, 0.1887, 0.1344], ["Mo", 0.5069, 0.8533, 0.0693], ["S", 0.1728, 0.5201, 0.9997], ["S", 0.1715, 0.5244, 0.1326], ["Mo", 0.5063, 0.3529, 0.068], ["S", 0.1716, 0.0214, 0.0022], ["S", 0.1724, 0.0199, 0.1358], ["Mo", 0.6719, 0.6854, 0.069], ["S", 0.3393, 0.3527, 0.0009], ["S", 0.3406, 0.3539, 0.1351], ["Mo", 0.8368, 0.018, 0.0693], ["S", 0.5082, 0.6876, 0.0023], ["S", 0.5043, 0.6852, 0.1359], ["Mo", 0.6712, 0.1852, 0.068], ["S", 0.3434, 0.8539, 0.0018], ["S", 0.3377, 0.8519, 0.1355], ["Mo", 0.8372, 0.5186, 0.0669], ["S", 0.5056, 0.1859, 0.0009], ["S", 0.5061, 0.1864, 0.1355], ["Mo", 0.0049, 0.8537, 0.0685], ["S", 0.6708, 0.5197, 0.0008], ["S", 0.6729, 0.519, 0.1353], ["Mo", 0.005, 0.3546, 0.067], ["S", 0.6722, 0.0191, 0.002], ["S", 0.6714, 0.0202, 0.1362], ["O", 0.1098, 0.1288, 0.4282], ["Al", 0.2689, 0.543, 0.8253], ["Lu", 0.7022, 0.7773, 0.6917], ["Lu", 0.9138, 0.6717, 0.6689], ["O", 0.7791, 0.6496, 0.3179], ["O", 0.3653, 0.6605, 0.767], ["O", 0.9539, 0.3724, 0.5261], ["Lu", 0.1405, 0.9652, 0.7277], ["O", 0.3573, 0.5481, 0.3551], ["O", 0.3512, 0.4003, 0.6871], ["O", 0.0131, 0.9883, 0.2702], ["Lu", 0.2193, 0.8128, 0.3702], ["O", 0.7234, 0.9275, 0.8728], ["Lu", 0.0202, 0.5387, 0.4601], ["O", 0.4204, 0.9434, 0.5516], ["O", 0.6912, 0.5722, 0.6989], ["O", 0.5595, 0.2117, 0.4945], ["Al", 0.81, 0.2007, 0.5197], ["Lu", 0.7942, 0.1461, 0.3547], ["O", 0.357, 0.7704, 0.4209], ["O", 0.0471, 0.8458, 0.3912], ["O", 0.057, 0.0963, 0.7876], ["O", 0.8161, 0.0728, 0.2724], ["Lu", 0.8558, 0.905, 0.8112], ["O", 0.7065, 0.9379, 0.7489], ["Lu", 0.7943, 0.8713, 0.2827], ["O", 0.9123, 0.839, 0.7281], ["O", 0.7323, 0.188, 0.5875], ["Lu", 0.2456, 0.3352, 0.388], ["O", 0.3193, 0.0931, 0.7805], ["O", 0.5972, 0.6164, 0.4152], ["O", 0.7205, 0.9361, 0.6298], ["Lu", 0.7224, 0.0936, 0.6889], ["O", 0.1049, 0.4502, 0.7248], ["O", 0.5734, 0.3899, 0.7909], ["O", 0.7627, 0.2352, 0.7596], ["O", 0.5274, 0.6472, 0.632], ["Lu", 0.5723, 0.4797, 0.6231], ["O", 0.3301, 0.6413, 0.5483], ["Lu", 0.2988, 0.5417, 0.6334], ["O", 0.3171, 0.0119, 0.4216], ["Lu", 0.4766, 0.7892, 0.3377], ["O", 0.1425, 0.112, 0.6659], ["O", 0.8949, 0.841, 0.486], ["Lu", 0.1269, 0.2857, 0.506], ["O", 0.1097, 0.5738, 0.6283], ["O", 0.1899, 0.42, 0.2382], ["O", 0.2343, 0.238, 0.3081], ["O", 0.1228, 0.5507, 0.8442], ["Lu", 0.046, 0.2002, 0.2606], ["O", 0.425, 0.2695, 0.6], ["O", 0.149, 0.0941, 0.5511], ["O", 0.2594, 0.3846, 0.8048], ["Lu", 0.5044, 0.186, 0.3398], ["Lu", 0.5431, 0.8337, 0.8136], ["O", 0.9411, 0.2001, 0.664], ["O", 0.0257, 0.2928, 0.3401], ["O", 0.3491, 0.3901, 0.4765], ["Al", 0.3145, 0.9581, 0.8222], ["O", 0.2993, 0.0001, 0.3043], ["O", 0.9123, 0.768, 0.8465], ["Lu", 0.7875, 0.9485, 0.464], ["O", 0.5442, 0.1274, 0.6788], ["Lu", 0.5487, 0.1937, 0.7654], ["Lu", 0.2244, 0.7703, 0.5855], ["O", 0.189, 0.337, 0.593], ["Lu", 0.1291, 0.966, 0.4755], ["O", 0.8145, 0.5419, 0.4541], ["Lu", 0.1562, 0.5198, 0.3122], ["O", 0.6448, 0.6953, 0.7878], ["Lu", 0.1362, 0.0359, 0.3417], ["O", 0.1613, 0.4543, 0.4453], ["O", 0.8163, 0.5016, 0.6077], ["O", 0.9817, 0.493, 0.2538], ["O", 0.5827, 0.84, 0.4928], ["O", 0.907, 0.1082, 0.5297], ["O", 0.6249, 0.5467, 0.5379], ["O", 0.7286, 0.2961, 0.3495], ["O", 0.5536, 0.0115, 0.3606], ["Al", 0.2496, 0.2159, 0.6077], ["Lu", 0.837, 0.4914, 0.3119], ["Lu", 0.8445, 0.6575, 0.5379], ["O", 0.7936, 0.9159, 0.3738], ["Lu", 0.4627, 0.4875, 0.7652], ["Lu", 0.5273, 0.821, 0.5831], ["Lu", 0.824, 0.7155, 0.4055], ["O", 0.4136, 0.6446, 0.8724], ["O", 0.2899, 0.7406, 0.2998], ["Lu", 0.1348, 0.2761, 0.7225], ["O", 0.8592, 0.4977, 0.8514], ["Lu", 0.5539, 0.4005, 0.4672], ["O", 0.1777, 0.8113, 0.7876], ["Lu", 0.7733, 0.5834, 0.7933], ["Lu", 0.4966, 0.9976, 0.4578], ["O", 0.9428, 0.5727, 0.7408], ["Lu", 0.5434, 0.5317, 0.3263], ["Lu", 0.4004, 0.6147, 0.4632], ["O", 0.8649, 0.7971, 0.611], ["O", 0.4856, 0.993, 0.8155], ["O", 0.5924, 0.3736, 0.2751], ["O", 0.7467, 0.1237, 0.4517], ["Lu", 0.1953, 0.6809, 0.7203], ["Lu", 0.9285, 0.3827, 0.6202], ["O", 0.2348, 0.9098, 0.8906], ["O", 0.1406, 0.8232, 0.6635], ["O", 0.0325, 0.5856, 0.3677], ["Lu", 0.0462, 0.6916, 0.8697], ["O", 0.5781, 0.7188, 0.2814], ["Lu", 0.9397, 0.4125, 0.7913], ["O", 0.3672, 0.7685, 0.6537], ["O", 0.0817, 0.7311, 0.5121], ["O", 0.4651, 0.3343, 0.3804], ["Lu", 0.9441, 0.0255, 0.6084], ["Lu", 0.5225, 0.1492, 0.5861], ["H", 0.288, 0.9634, 0.2658], ["H", 0.5808, 0.3656, 0.2339], ["H", 0.2805, 0.4503, 0.2215], ["H", 0.9861, 0.4746, 0.2137], ["H", 0.4268, 0.6261, 0.9117], ["H", 0.2754, 0.961, 0.9255], ["H", 0.7251, 0.9579, 0.9118], ["H", 0.1294, 0.1498, 0.8159]]}, "structure_after_r2scan": {"lattice_angstrom": [[11.0, 0.0, 0.0], [-5.5, 9.526, 0.0], [0.0, 0.0, 23.158]], "sites_fractional": [["Mo", 0.1804, 0.714, 0.0662], ["S", 0.8459, 0.3789, 0.9984], ["S", 0.8437, 0.3792, 0.1334], ["Mo", 0.3463, 0.0463, 0.0673], ["S", 0.013, 0.7132, 0.9986], ["S", 0.0123, 0.7122, 0.1337], ["Mo", 0.18, 0.2138, 0.0677], ["S", 0.8454, 0.8791, 0.9999], ["S", 0.8454, 0.8786, 0.1355], ["Mo", 0.3459, 0.5467, 0.0677], ["S", 0.0123, 0.2126, 0.0001], ["S", 0.0115, 0.2132, 0.1342], ["Mo", 0.5135, 0.8799, 0.0683], ["S", 0.1801, 0.5465, 0.9992], ["S", 0.1791, 0.5493, 0.1337], ["Mo", 0.5132, 0.3799, 0.0667], ["S", 0.1792, 0.048, 0.0007], ["S", 0.1794, 0.0459, 0.135], ["Mo", 0.6797, 0.7124, 0.0677], ["S", 0.3458, 0.3803, 0.9998], ["S", 0.3479, 0.3803, 0.1346], ["Mo", 0.845, 0.045, 0.0676], ["S", 0.5143, 0.714, 0.0012], ["S", 0.5126, 0.7124, 0.1357], ["Mo", 0.6793, 0.2126, 0.0664], ["S", 0.3501, 0.8806, 0.0005], ["S", 0.3454, 0.8794, 0.1352], ["Mo", 0.8454, 0.5455, 0.0658], ["S", 0.5121, 0.2125, 0.999], ["S", 0.5133, 0.213, 0.1342], ["Mo", 0.0122, 0.8798, 0.0672], ["S", 0.6787, 0.5467, 0.9989], ["S", 0.6804, 0.5453, 0.1344], ["Mo", 0.0124, 0.3809, 0.0668], ["S", 0.6792, 0.0452, 1.0], ["S", 0.6796, 0.0474, 0.1352], ["O", 0.113, 0.1233, 0.4272], ["Al", 0.2602, 0.5287, 0.8265], ["Lu", 0.701, 0.7696, 0.6919], ["Lu", 0.9097, 0.6586, 0.6725], ["O", 0.7813, 0.6406, 0.3169], ["O", 0.3599, 0.6505, 0.7695], ["O", 0.9547, 0.3607, 0.5229], ["Lu", 0.1363, 0.956, 0.7279], ["O", 0.3584, 0.5393, 0.3516], ["O", 0.3469, 0.3932, 0.6877], ["O", 0.0103, 0.9825, 0.2642], ["Lu", 0.219, 0.8075, 0.3687], ["O", 0.7181, 0.9218, 0.8763], ["Lu", 0.0205, 0.5309, 0.4599], ["O", 0.4163, 0.934, 0.5526], ["O", 0.6867, 0.5625, 0.702], ["O", 0.5551, 0.2011, 0.494], ["Al", 0.809, 0.1884, 0.5174], ["Lu", 0.7869, 0.1319, 0.3533], ["O", 0.3528, 0.7589, 0.4191], ["O", 0.0484, 0.8424, 0.3898], ["O", 0.0546, 0.0901, 0.7887], ["O", 0.8093, 0.0618, 0.2692], ["Lu", 0.8529, 0.8995, 0.8123], ["O", 0.7024, 0.9282, 0.7502], ["Lu", 0.7933, 0.8631, 0.2828], ["O", 0.909, 0.8297, 0.731], ["O", 0.7308, 0.1772, 0.5844], ["Lu", 0.255, 0.3271, 0.388], ["O", 0.3166, 0.0838, 0.7809], ["O", 0.6018, 0.6164, 0.4141], ["O", 0.7205, 0.9306, 0.6312], ["Lu", 0.7253, 0.0887, 0.6918], ["O", 0.1, 0.4416, 0.7357], ["O", 0.5697, 0.3808, 0.7941], ["O", 0.7583, 0.2214, 0.7663], ["O", 0.5288, 0.6396, 0.6309], ["Lu", 0.5724, 0.4697, 0.6245], ["O", 0.3277, 0.6331, 0.5473], ["Lu", 0.3004, 0.5312, 0.6303], ["O", 0.3211, 0.0066, 0.4196], ["Lu", 0.4708, 0.7767, 0.3338], ["O", 0.1381, 0.1029, 0.6659], ["O", 0.8961, 0.8321, 0.4851], ["Lu", 0.1252, 0.2784, 0.5037], ["O", 0.1097, 0.5591, 0.6318], ["O", 0.1856, 0.4187, 0.2364], ["O", 0.2292, 0.232, 0.3056], ["O", 0.1173, 0.5356, 0.8524], ["Lu", 0.0395, 0.1965, 0.2595], ["O", 0.4221, 0.2598, 0.6016], ["O", 0.1477, 0.0832, 0.5507], ["O", 0.2594, 0.3738, 0.807], ["Lu", 0.4979, 0.173, 0.3429], ["Lu", 0.5375, 0.822, 0.8144], ["O", 0.9411, 0.1991, 0.6647], ["O", 0.0148, 0.2795, 0.3388], ["O", 0.3508, 0.3852, 0.477], ["Al", 0.3127, 0.9517, 0.8237], ["O", 0.2961, 0.993, 0.3027], ["O", 0.9103, 0.7656, 0.85], ["Lu", 0.7828, 0.9338, 0.4625], ["O", 0.5531, 0.1301, 0.6794], ["Lu", 0.5469, 0.1864, 0.767], ["Lu", 0.2203, 0.7592, 0.5865], ["O", 0.1847, 0.3248, 0.5915], ["Lu", 0.1308, 0.9621, 0.474], ["O", 0.8126, 0.5305, 0.4554], ["Lu", 0.1505, 0.506, 0.3186], ["O", 0.6417, 0.6883, 0.7918], ["Lu", 0.1285, 0.0273, 0.3376], ["O", 0.1611, 0.4463, 0.4399], ["O", 0.8158, 0.4931, 0.6095], ["O", 0.9789, 0.4755, 0.2535], ["O", 0.5779, 0.8319, 0.4931], ["O", 0.9053, 0.0964, 0.5276], ["O", 0.6262, 0.5363, 0.5392], ["O", 0.7227, 0.2844, 0.3492], ["O", 0.5482, 0.9977, 0.3592], ["Al", 0.246, 0.2051, 0.6071], ["Lu", 0.8341, 0.478, 0.3103], ["Lu", 0.8458, 0.6514, 0.5397], ["O", 0.7985, 0.9143, 0.3717], ["Lu", 0.4611, 0.48, 0.766], ["Lu", 0.5271, 0.8156, 0.5844], ["Lu", 0.8284, 0.702, 0.4055], ["O", 0.4071, 0.634, 0.8738], ["O", 0.2815, 0.7276, 0.2978], ["Lu", 0.1322, 0.2701, 0.7237], ["O", 0.8549, 0.4939, 0.8581], ["Lu", 0.5558, 0.3924, 0.4686], ["O", 0.1803, 0.8016, 0.7894], ["Lu", 0.7676, 0.5759, 0.798], ["Lu", 0.4941, 0.9843, 0.4579], ["O", 0.9401, 0.5694, 0.748], ["Lu", 0.548, 0.5265, 0.326], ["Lu", 0.4022, 0.6099, 0.463], ["O", 0.8636, 0.7881, 0.6133], ["O", 0.4834, 0.9852, 0.8191], ["O", 0.5876, 0.3626, 0.2752], ["O", 0.7412, 0.1107, 0.4501], ["Lu", 0.196, 0.6699, 0.7213], ["Lu", 0.9258, 0.3721, 0.6166], ["O", 0.2286, 0.9099, 0.8923], ["O", 0.1367, 0.8114, 0.6651], ["O", 0.026, 0.5785, 0.3676], ["Lu", 0.0478, 0.6888, 0.8672], ["O", 0.5778, 0.7094, 0.2777], ["Lu", 0.9326, 0.4031, 0.7971], ["O", 0.3656, 0.7574, 0.6539], ["O", 0.0795, 0.7191, 0.5127], ["O", 0.4648, 0.3295, 0.3809], ["Lu", 0.9423, 0.0165, 0.6076], ["Lu", 0.5221, 0.1412, 0.5858], ["H", 0.2891, 0.9547, 0.2646], ["H", 0.5661, 0.3499, 0.2346], ["H", 0.2808, 0.437, 0.2351], ["H", 0.0244, 0.4976, 0.2165], ["H", 0.4271, 0.6118, 0.9113], ["H", 0.2273, 0.98, 0.9169], ["H", 0.7276, 0.0064, 0.8928], ["H", 0.129, 0.1463, 0.816]]}, "definitions": "The barrier for holes is the channel's valence edge less the insulator's, and that for electrons is the insulator's conduction edge less the channel's. By our own rule, the glass's valence edge passes over one filled level for every 20 anions, which in oxides usually puts it 0.2 to 0.7 eV under the highest, and with nitrogen can put it further. Its conduction edge passes over up to as many empty levels that are spread over fewer than ten atoms.", "run_times": ["r²SCAN and HSE06 on the channel in our DFT code, 2 runs (3 to 12 atoms): 8 to 30 s each on 16 vCPUs (AMD EPYC, Intel Xeon).", "melt, quench and vibrations of the glass with PET-MAD, 6 runs (100 atoms): 1,459 to 2,030 s each on 4 vCPUs (AMD EPYC, Intel Xeon).", "r²SCAN relaxation of the glass in our DFT code, 6 runs (100 atoms): 178 to 624 s each on 16 vCPUs (AMD EPYC, Intel Xeon).", "levels of the glass in our DFT code, once with HSE06 and twice with dielectric-dependent PBE0, 6 runs (100 atoms): 453 to 827 s each on 16 vCPUs (AMD EPYC, Intel Xeon).", "melt and quench of the film with PET-MAD, 16 runs (122 atoms): 729 to 2,105 s each on 4 vCPUs (AMD EPYC, Intel Xeon).", "relaxation of the sheet on the film with PET-MAD and D3, 16 runs (158 atoms): 280 to 616 s each on 4 vCPUs (AMD EPYC, Intel Xeon).", "r²SCAN+rVV10 relaxation of the stack in our DFT code, 16 runs (158 atoms): 95 to 241 s each on 16 vCPUs (AMD EPYC, Intel Xeon)."]}